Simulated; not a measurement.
{"formula": "BaSr2ZrO5", "space_group": "Immm", "property": "electric field gradients and quadrupole couplings", "method": {"name": "r²SCAN", "program": "dft", "known_error": "In our tests on 74 crystals, 83 quadrupole couplings of various elements lay typically 10% from the measured ones, and within 25% four times in five, though small ones can be far off."}, "notes": ["The gradients are for atoms at rest. Vzz is the tensor's principal value of largest size. A coupling is the size of eQVzz/h, for the isotope's tabulated quadrupole moment Q (Stone, IAEA, INDC(NDS)-0833, 2021). A site's number counts its element's sites in the structure's order.", "The remaining notes are on the crystal's structure and ground state.", "The gap in r²SCAN is typically 20 to 30% too narrow, by our tests."], "caution": "Some of these results are doubtful; see the notes after them.", "values": {"sites": {"Ba": {"Vzz_1e21_V_per_m2": 13.2, "asymmetry": 0.17, "isotope": "137Ba", "quadrupole_coupling_size_MHz": 75.4, "highest_NQR_line_MHz": 37.9}, "Sr": {"Vzz_1e21_V_per_m2": -7.4, "asymmetry": 0.83, "isotope": "87Sr", "quadrupole_coupling_size_MHz": 54.6, "highest_NQR_line_MHz": 8.57}, "Zr": {"Vzz_1e21_V_per_m2": 5.09, "asymmetry": 0.93, "isotope": "91Zr", "quadrupole_coupling_size_MHz": 21.7, "highest_NQR_line_MHz": 5.79}, "O1": {"Vzz_1e21_V_per_m2": -2.38, "asymmetry": 0.67, "Vzz_axis": "along a (towards a neighbouring Zr)", "isotope": "17O", "quadrupole_coupling_size_MHz": 1.47, "highest_NQR_line_MHz": 0.411}, "O2": {"Vzz_1e21_V_per_m2": -2.49, "asymmetry": 0.52, "Vzz_axis": "at 13° to its shortest bond (to Zr)", "isotope": "17O", "quadrupole_coupling_size_MHz": 1.54, "highest_NQR_line_MHz": 0.441}}}, "structure": {"cell": {"a": 4.08, "b": 6.102, "c": 11.984}, "sites": [["Ba", "2a", 0, 0, 0], ["Sr", "4j", 0.5, 0, 0.2838], ["Zr", "2c", 0.5, 0.5, 0], ["O", "2d", 0.5, 0, 0.5], ["O", "8l", 0, 0.2381, 0.3708]], "relaxed_in": "r²SCAN", "starting_structure": "a calculated one from the Alexandria database"}, "ground_state": {"method": "r²SCAN", "program": "dft", "energy_above_hull_meV_per_atom": 58, "magnetic_order": "none"}, "notes_on_the_results": {"notes": ["By Löwdin's projections, O1's p orbital along the axis of Vzz holds 1.66 electrons, and the two across it 1.66 each on average; O2's p orbital along the axis of Vzz holds 1.68 electrons, and the two across it 1.66 each on average. These counts move charge from anions to cations, so they compare only between sites with like neighbours, and to about 0.03 electron. In our tests an imbalance of under 0.2 electron followed the gradient poorly.", "Where the asymmetry is near 1, Vzz's sign and axis say little."]}, "run_times": {"this_property": ["r²SCAN single point with electric field gradients (9 atoms, 240 k-points): 11 s on 4 vCPUs (AMD EPYC).", "r²SCAN single point (9 atoms, 240 k-points): 12 s on 4 vCPUs (AMD EPYC).", "Together these used 92 vCPU-seconds."]}}